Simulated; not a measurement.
{"series": "dissociative adsorption, as the face changes (reaction: GeH₃SiH₃(g) → GeH₃* + SiH₃*; crystal: Ge; cover of the other sites: H)", "what_changes": "the face", "about": "These values are gathered from the members' own records, and the series may have further members that aren't given here. A pair of members is compared in the methods that have both. The methods disagree on it if two put it in opposite orders, each by more than any stated margin, and it's otherwise too close to tell if one is within that margin. Signs are counted likewise. A percentage is null where the mean size is within the margin. Agreement between methods doesn't show that they're right.", "quantities": [{"quantity": "the barrier from the lowest earlier minimum on the surface to the saddle, in eV", "methods_and_checks": ["Plane-wave PAW DFT on slabs in the DFT code, with no zero-point terms. A learned potential proposed the structures, r²SCAN+rVV10 converged them, and any other method is a single point on those. This sort of step missed our check against measurements. Against 3 measured activation energies of hydrides' and HCl's sticking on Si(001) and Ge(001), with zero-point terms added and the lowest of our mechanisms for each, r²SCAN+rVV10 was off by 0.33 eV on average (98% of their mean size), and too low in each. On the same structures the error was 0.26 eV (77%) in HSE06-D3(BJ), 0.21 eV (62%) in rev-vdW-DF2, 0.19 eV (57%) in RPBE. An apparent activation energy of sticking is only a rough measure of the saddle's energy from the gas. RPBE has no dispersion term, so can put a state that dispersion binds, as it does a large adsorbed molecule, far too high. The methods' agreement is therefore also counted without it. A value “on a cluster” is a hybrid's on the slab, corrected to the named method on a cluster that is cut from it, and so isn't independent of that hybrid's."], "members": [{"member": "(001)-2×1, at the two atoms of one dimer (bare Ge and bare Ge)", "r²SCAN+rVV10": 0.5, "HSE06-D3(BJ)": 0.47, "rev-vdW-DF2": 0.54, "RPBE": 0.65, "ωB97M-V on a cluster": 0.52}, {"member": "(110), at two bonded surface atoms (bare Ge and bare Ge)", "note": "Its own record lists a doubt.", "r²SCAN+rVV10": 0.58, "HSE06-D3(BJ)": 0.58, "rev-vdW-DF2": 0.67, "RPBE": 0.73, "ωB97M-V on a cluster": 0.71}], "agreement": {"margin": 0.03, "all methods but RPBE and ωB97M-V on a cluster": {"on_each_member's_sign": {"agree": 2, "disagree": 0}, "on_each_pair's_order": {"agree": 1, "disagree": 0}}, "all methods": {"on_each_member's_sign": {"agree": 2, "disagree": 0}, "on_each_pair's_order": {"agree": 1, "disagree": 0}}, "HSE06-D3(BJ) against r²SCAN+rVV10": {"on_each_member's_sign": {"agree": 2, "disagree": 0}, "on_each_pair's_order": {"agree": 1, "disagree": 0}, "mean_difference": -0.015, "mean_absolute_difference_as_percent_of_the_mean_size": 2.8, "mean_absolute_difference_in_changes_between_members_as_percent_of_their_mean_size": 37.5}, "rev-vdW-DF2 against r²SCAN+rVV10": {"on_each_member's_sign": {"agree": 2, "disagree": 0}, "on_each_pair's_order": {"agree": 1, "disagree": 0}, "mean_difference": 0.065, "mean_absolute_difference_as_percent_of_the_mean_size": 12.0, "mean_absolute_difference_in_changes_between_members_as_percent_of_their_mean_size": 62.5}, "RPBE against r²SCAN+rVV10": {"on_each_member's_sign": {"agree": 2, "disagree": 0}, "on_each_pair's_order": {"agree": 1, "disagree": 0}, "mean_difference": 0.15, "mean_absolute_difference_as_percent_of_the_mean_size": 27.8, "mean_absolute_difference_in_changes_between_members_as_percent_of_their_mean_size": 0.0}, "ωB97M-V on a cluster against r²SCAN+rVV10": {"on_each_member's_sign": {"agree": 2, "disagree": 0}, "on_each_pair's_order": {"agree": 1, "disagree": 0}, "mean_difference": 0.075, "mean_absolute_difference_as_percent_of_the_mean_size": 13.9, "mean_absolute_difference_in_changes_between_members_as_percent_of_their_mean_size": 137.5}}}, {"quantity": "the largest rise on the whole way from the reactants to the products, any desorption included, in eV", "methods_and_checks": ["Plane-wave PAW DFT on slabs in the DFT code, with no zero-point terms. A learned potential proposed the structures, r²SCAN+rVV10 converged them, and any other method is a single point on those. This sort of step missed our check against measurements. Against 3 measured activation energies of hydrides' and HCl's sticking on Si(001) and Ge(001), with zero-point terms added and the lowest of our mechanisms for each, r²SCAN+rVV10 was off by 0.33 eV on average (98% of their mean size), and too low in each. On the same structures the error was 0.26 eV (77%) in HSE06-D3(BJ), 0.21 eV (62%) in rev-vdW-DF2, 0.19 eV (57%) in RPBE. An apparent activation energy of sticking is only a rough measure of the saddle's energy from the gas. RPBE has no dispersion term, so can put a state that dispersion binds, as it does a large adsorbed molecule, far too high. The methods' agreement is therefore also counted without it. A value “on a cluster” is a hybrid's on the slab, corrected to the named method on a cluster that is cut from it, and so isn't independent of that hybrid's."], "members": [{"member": "(001)-2×1, at the two atoms of one dimer (bare Ge and bare Ge)", "r²SCAN+rVV10": 0.5, "HSE06-D3(BJ)": 0.47, "rev-vdW-DF2": 0.54, "RPBE": 0.89, "ωB97M-V on a cluster": 0.52}, {"member": "(110), at two bonded surface atoms (bare Ge and bare Ge)", "note": "Its own record lists a doubt.", "r²SCAN+rVV10": 0.58, "HSE06-D3(BJ)": 0.58, "rev-vdW-DF2": 0.67, "RPBE": 0.95, "ωB97M-V on a cluster": 0.71}], "agreement": {"margin": 0.03, "all methods but RPBE and ωB97M-V on a cluster": {"on_each_member's_sign": {"agree": 2, "disagree": 0}, "on_each_pair's_order": {"agree": 1, "disagree": 0}}, "all methods": {"on_each_member's_sign": {"agree": 2, "disagree": 0}, "on_each_pair's_order": {"agree": 1, "disagree": 0}}, "HSE06-D3(BJ) against r²SCAN+rVV10": {"on_each_member's_sign": {"agree": 2, "disagree": 0}, "on_each_pair's_order": {"agree": 1, "disagree": 0}, "mean_difference": -0.015, "mean_absolute_difference_as_percent_of_the_mean_size": 2.8, "mean_absolute_difference_in_changes_between_members_as_percent_of_their_mean_size": 37.5}, "rev-vdW-DF2 against r²SCAN+rVV10": {"on_each_member's_sign": {"agree": 2, "disagree": 0}, "on_each_pair's_order": {"agree": 1, "disagree": 0}, "mean_difference": 0.065, "mean_absolute_difference_as_percent_of_the_mean_size": 12.0, "mean_absolute_difference_in_changes_between_members_as_percent_of_their_mean_size": 62.5}, "RPBE against r²SCAN+rVV10": {"on_each_member's_sign": {"agree": 2, "disagree": 0}, "on_each_pair's_order": {"agree": 1, "disagree": 0}, "mean_difference": 0.38, "mean_absolute_difference_as_percent_of_the_mean_size": 70.4, "mean_absolute_difference_in_changes_between_members_as_percent_of_their_mean_size": 25.0}, "ωB97M-V on a cluster against r²SCAN+rVV10": {"on_each_member's_sign": {"agree": 2, "disagree": 0}, "on_each_pair's_order": {"agree": 1, "disagree": 0}, "mean_difference": 0.075, "mean_absolute_difference_as_percent_of_the_mean_size": 13.9, "mean_absolute_difference_in_changes_between_members_as_percent_of_their_mean_size": 137.5}}}, {"quantity": "the saddle's energy from the gas, in eV", "methods_and_checks": ["Plane-wave PAW DFT on slabs in the DFT code, with no zero-point terms. A learned potential proposed the structures, r²SCAN+rVV10 converged them, and any other method is a single point on those. This sort of step missed our check against measurements. Against 3 measured activation energies of hydrides' and HCl's sticking on Si(001) and Ge(001), with zero-point terms added and the lowest of our mechanisms for each, r²SCAN+rVV10 was off by 0.33 eV on average (98% of their mean size), and too low in each. On the same structures the error was 0.26 eV (77%) in HSE06-D3(BJ), 0.21 eV (62%) in rev-vdW-DF2, 0.19 eV (57%) in RPBE. An apparent activation energy of sticking is only a rough measure of the saddle's energy from the gas. RPBE has no dispersion term, so can put a state that dispersion binds, as it does a large adsorbed molecule, far too high. The methods' agreement is therefore also counted without it. A value “on a cluster” is a hybrid's on the slab, corrected to the named method on a cluster that is cut from it, and so isn't independent of that hybrid's."], "members": [{"member": "(001)-2×1, at the two atoms of one dimer (bare Ge and bare Ge)", "r²SCAN+rVV10": -0.04, "HSE06-D3(BJ)": -0.26, "rev-vdW-DF2": 0.04, "RPBE": 0.89, "ωB97M-V on a cluster": -0.15}, {"member": "(110), at two bonded surface atoms (bare Ge and bare Ge)", "note": "Its own record lists a doubt.", "r²SCAN+rVV10": 0.14, "HSE06-D3(BJ)": -0.03, "rev-vdW-DF2": 0.29, "RPBE": 0.95, "ωB97M-V on a cluster": 0.18}], "agreement": {"margin": 0.03, "all methods but RPBE and ωB97M-V on a cluster": {"on_each_member's_sign": {"agree": 0, "disagree": 1, "too_close_to_tell": 1}, "on_each_pair's_order": {"agree": 1, "disagree": 0}}, "all methods": {"on_each_member's_sign": {"agree": 0, "disagree": 1, "too_close_to_tell": 1}, "on_each_pair's_order": {"agree": 1, "disagree": 0}}, "HSE06-D3(BJ) against r²SCAN+rVV10": {"on_each_member's_sign": {"agree": 1, "disagree": 0, "too_close_to_tell": 1}, "on_each_pair's_order": {"agree": 1, "disagree": 0}, "mean_difference": -0.195, "mean_absolute_difference_as_percent_of_the_mean_size": 216.7, "mean_absolute_difference_in_changes_between_members_as_percent_of_their_mean_size": 27.8}, "rev-vdW-DF2 against r²SCAN+rVV10": {"on_each_member's_sign": {"agree": 1, "disagree": 1}, "on_each_pair's_order": {"agree": 1, "disagree": 0}, "mean_difference": 0.115, "mean_absolute_difference_as_percent_of_the_mean_size": 127.8, "mean_absolute_difference_in_changes_between_members_as_percent_of_their_mean_size": 38.9}, "RPBE against r²SCAN+rVV10": {"on_each_member's_sign": {"agree": 1, "disagree": 1}, "on_each_pair's_order": {"agree": 1, "disagree": 0}, "mean_difference": 0.87, "mean_absolute_difference_as_percent_of_the_mean_size": 966.7, "mean_absolute_difference_in_changes_between_members_as_percent_of_their_mean_size": 66.7}, "ωB97M-V on a cluster against r²SCAN+rVV10": {"on_each_member's_sign": {"agree": 2, "disagree": 0}, "on_each_pair's_order": {"agree": 1, "disagree": 0}, "mean_difference": -0.035, "mean_absolute_difference_as_percent_of_the_mean_size": 83.3, "mean_absolute_difference_in_changes_between_members_as_percent_of_their_mean_size": 83.3}}}, {"quantity": "the adsorption energy, in eV", "methods_and_checks": ["Plane-wave PAW DFT on slabs in the DFT code, with no zero-point terms. A learned potential proposed the structures, r²SCAN+rVV10 converged them, and any other method is a single point on those. This sort of step missed our check against measurements. Against 3 measured activation energies of hydrides' and HCl's sticking on Si(001) and Ge(001), with zero-point terms added and the lowest of our mechanisms for each, r²SCAN+rVV10 was off by 0.33 eV on average (98% of their mean size), and too low in each. On the same structures the error was 0.26 eV (77%) in HSE06-D3(BJ), 0.21 eV (62%) in rev-vdW-DF2, 0.19 eV (57%) in RPBE. An apparent activation energy of sticking is only a rough measure of the saddle's energy from the gas. RPBE has no dispersion term, so can put a state that dispersion binds, as it does a large adsorbed molecule, far too high. The methods' agreement is therefore also counted without it. A value “on a cluster” is a hybrid's on the slab, corrected to the named method on a cluster that is cut from it, and so isn't independent of that hybrid's."], "members": [{"member": "(001)-2×1, at the two atoms of one dimer (bare Ge and bare Ge)", "r²SCAN+rVV10": -0.54, "HSE06-D3(BJ)": -0.72, "rev-vdW-DF2": -0.49, "RPBE": 0.24, "ωB97M-V on a cluster": -0.66}, {"member": "(110), at two bonded surface atoms (bare Ge and bare Ge)", "note": "Its own record lists a doubt.", "r²SCAN+rVV10": -0.44, "HSE06-D3(BJ)": -0.61, "rev-vdW-DF2": -0.38, "RPBE": 0.22, "ωB97M-V on a cluster": -0.53}], "agreement": {"margin": 0.03, "all methods but RPBE and ωB97M-V on a cluster": {"on_each_member's_sign": {"agree": 2, "disagree": 0}, "on_each_pair's_order": {"agree": 1, "disagree": 0}}, "all methods": {"on_each_member's_sign": {"agree": 0, "disagree": 2}, "on_each_pair's_order": {"agree": 0, "disagree": 0, "too_close_to_tell": 1}}, "HSE06-D3(BJ) against r²SCAN+rVV10": {"on_each_member's_sign": {"agree": 2, "disagree": 0}, "on_each_pair's_order": {"agree": 1, "disagree": 0}, "mean_difference": -0.175, "mean_absolute_difference_as_percent_of_the_mean_size": 35.7, "mean_absolute_difference_in_changes_between_members_as_percent_of_their_mean_size": 10.0}, "rev-vdW-DF2 against r²SCAN+rVV10": {"on_each_member's_sign": {"agree": 2, "disagree": 0}, "on_each_pair's_order": {"agree": 1, "disagree": 0}, "mean_difference": 0.055, "mean_absolute_difference_as_percent_of_the_mean_size": 11.2, "mean_absolute_difference_in_changes_between_members_as_percent_of_their_mean_size": 10.0}, "RPBE against r²SCAN+rVV10": {"on_each_member's_sign": {"agree": 0, "disagree": 2}, "on_each_pair's_order": {"agree": 0, "disagree": 0, "too_close_to_tell": 1}, "mean_difference": 0.72, "mean_absolute_difference_as_percent_of_the_mean_size": 146.9, "mean_absolute_difference_in_changes_between_members_as_percent_of_their_mean_size": 120.0}, "ωB97M-V on a cluster against r²SCAN+rVV10": {"on_each_member's_sign": {"agree": 2, "disagree": 0}, "on_each_pair's_order": {"agree": 1, "disagree": 0}, "mean_difference": -0.105, "mean_absolute_difference_as_percent_of_the_mean_size": 21.4, "mean_absolute_difference_in_changes_between_members_as_percent_of_their_mean_size": 30.0}}}, {"quantity": "the reaction energy, in eV", "methods_and_checks": ["Plane-wave PAW DFT on slabs in the DFT code, with no zero-point terms. A learned potential proposed the structures, r²SCAN+rVV10 converged them, and any other method is a single point on those. This sort of step missed our check against measurements. Against 3 measured activation energies of hydrides' and HCl's sticking on Si(001) and Ge(001), with zero-point terms added and the lowest of our mechanisms for each, r²SCAN+rVV10 was off by 0.33 eV on average (98% of their mean size), and too low in each. On the same structures the error was 0.26 eV (77%) in HSE06-D3(BJ), 0.21 eV (62%) in rev-vdW-DF2, 0.19 eV (57%) in RPBE. An apparent activation energy of sticking is only a rough measure of the saddle's energy from the gas. RPBE has no dispersion term, so can put a state that dispersion binds, as it does a large adsorbed molecule, far too high. The methods' agreement is therefore also counted without it. A value “on a cluster” is a hybrid's on the slab, corrected to the named method on a cluster that is cut from it, and so isn't independent of that hybrid's."], "members": [{"member": "(001)-2×1, at the two atoms of one dimer (bare Ge and bare Ge)", "r²SCAN+rVV10": -2.13, "HSE06-D3(BJ)": -2.33, "rev-vdW-DF2": -1.76, "RPBE": -1.2, "ωB97M-V on a cluster": -2.29}, {"member": "(110), at two bonded surface atoms (bare Ge and bare Ge)", "note": "Its own record lists a doubt.", "r²SCAN+rVV10": -1.99, "HSE06-D3(BJ)": -2.23, "rev-vdW-DF2": -1.57, "RPBE": -0.78}], "agreement": {"margin": 0.03, "all methods but RPBE and ωB97M-V on a cluster": {"on_each_member's_sign": {"agree": 2, "disagree": 0}, "on_each_pair's_order": {"agree": 1, "disagree": 0}}, "all methods": {"on_each_member's_sign": {"agree": 2, "disagree": 0}, "on_each_pair's_order": {"agree": 1, "disagree": 0}}, "HSE06-D3(BJ) against r²SCAN+rVV10": {"on_each_member's_sign": {"agree": 2, "disagree": 0}, "on_each_pair's_order": {"agree": 1, "disagree": 0}, "mean_difference": -0.22, "mean_absolute_difference_as_percent_of_the_mean_size": 10.7, "mean_absolute_difference_in_changes_between_members_as_percent_of_their_mean_size": 28.6}, "rev-vdW-DF2 against r²SCAN+rVV10": {"on_each_member's_sign": {"agree": 2, "disagree": 0}, "on_each_pair's_order": {"agree": 1, "disagree": 0}, "mean_difference": 0.395, "mean_absolute_difference_as_percent_of_the_mean_size": 19.2, "mean_absolute_difference_in_changes_between_members_as_percent_of_their_mean_size": 35.7}, "RPBE against r²SCAN+rVV10": {"on_each_member's_sign": {"agree": 2, "disagree": 0}, "on_each_pair's_order": {"agree": 1, "disagree": 0}, "mean_difference": 1.07, "mean_absolute_difference_as_percent_of_the_mean_size": 51.9, "mean_absolute_difference_in_changes_between_members_as_percent_of_their_mean_size": 200.0}}}]}